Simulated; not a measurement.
{"material": "amorphous Ca₀.₇Al₀.₃O₀.₈₄N₀.₂₁ on GaN", "family": "amorphous insulators on GaN and silicon carbide", "design": {"channel": "GaN", "host": "Ca", "guest": "Al", "share": 0.3, "nitrogen": 0.2}, "what": "one cell of amorphous Ca₀.₇Al₀.₃O₀.₈₄N₀.₂₁", "formula": "Al17Ca40N11O49", "method": "Quenched from the melt with the learned potential PET-MAD, which also gave the vibrations, and relaxed with its cell in r²SCAN (our DFT code). The gap with vibrations is from one snapshot, so its difference from the gap at rest is noisy. A gap is at Γ. It passes over one filled level for every 20 anions, and up to as many empty ones that are spread over fewer than ten atoms. The optical permittivity is from r²SCAN in VASP.", "check_against_measurements": {"summary": "Barriers for holes were compared with 18 photoemission values from three groups, mostly of simple oxides on GaN. A change of insulator within one group's values was 0.63 eV off, against 1.03 eV for predicting no change, but among the metal oxides alone it was hardly better than predicting no change. Barriers for electrons failed the same check (1.6 eV off, no better than no change), and oxynitrides, the interface's own dipole and the other properties are unchecked.", "properties": {"barrier for holes": {"bar": "missed, with an error in a change of 0.63 eV, where 0.5 was allowed and predicting no change gives 1.03", "least_change_taken_as_resolved": "0.65 eV"}}, "failed": {"barrier for electrons": "an error in a change of 1.63 eV, against a bar of 0.50 and 1.60 for predicting no change"}}, "known_limit": "Against 12 measured cases on GaN and SiC, ten of this method's conduction edges were within about 0.8 eV, as often high as low. MgO's was about 3 eV too low, and that of an oxide of Al and Ti 1.5 eV too high. So a change in the barrier for electrons between insulators was no better than predicting none.", "caveats": ["By our own rule, a cell is partly crystallised if its cations' strongest Bragg peak is over half a perfect crystal's. Glassy ones have 0.15 to 0.4 of it, and some lie between.", "The hybrid's gaps of these glasses can miss those of real films by about 2 eV either way. Silica's is 9.9 eV against a measured 8.9 (Afanas'ev and Stesmans, 2000), and MgO's barriers on GaN are 2.3 eV for holes and 0.1 for electrons, against a measured 1.2 and 2.8 (Supardan and colleagues, 2019)."], "quench_ps": 13.8, "partly_crystallised": false, "gap_ev": {"r2scan": 2.147, "hse06": 2.885, "dielectric_dependent_pbe0": 3.924, "dielectric_dependent_pbe0_with_vibrations": 3.918}, "cations": {"Al": {"anions_around": 4.0, "median_bond_angstrom": 1.798}, "Ca": {"anions_around": 5.1, "median_bond_angstrom": 2.37}}, "largest_force_left_ev_angstrom": 0.063, "structure_from_learned_potential": {"lattice_angstrom": [[12.068, 0.0, 0.0], [0.0, 12.068, 0.0], [0.0, 0.0, 12.068]], "sites_fractional": [["O", 0.1576, 0.8229, 0.4089], ["N", 0.9142, 0.9104, 0.7851], ["Ca", 0.9204, 0.2507, 0.5502], ["Ca", 0.2839, 0.4767, 0.8848], ["Al", 0.7514, 0.7865, 0.0518], ["O", 0.6851, 0.5919, 0.4124], ["O", 0.9072, 0.2922, 0.3598], ["Al", 0.3128, 0.2634, 0.9724], ["Ca", 0.7368, 0.3948, 0.38], ["Al", 0.841, 0.1655, 0.3375], ["O", 0.69, 0.3937, 0.9192], ["Al", 0.9584, 0.8183, 0.8987], ["Ca", 0.2597, 0.8385, 0.255], ["O", 0.4049, 0.7344, 0.3606], ["Al", 0.4455, 0.2546, 0.5166], ["O", 0.7542, 0.1432, 0.4541], ["Al", 0.8589, 0.4896, 0.6617], ["Ca", 0.8867, 0.3444, 0.1705], ["Ca", 0.1862, 0.6928, 0.0277], ["Al", 0.038, 0.8799, 0.0817], ["O", 0.9773, 0.1368, 0.8513], ["O", 0.0051, 0.0636, 0.6101], ["O", 0.918, 0.4063, 0.7676], ["Ca", 0.0373, 0.9687, 0.4512], ["Ca", 0.0791, 0.6195, 0.7649], ["Ca", 0.8617, 0.0264, 0.9619], ["O", 0.0727, 0.3492, 0.5554], ["N", 0.4326, 0.4367, 0.7464], ["O", 0.741, 0.5571, 0.7296], ["O", 0.3408, 0.7037, 0.1239], ["O", 0.0993, 0.844, 0.9495], ["Al", 0.012, 0.0273, 0.7546], ["O", 0.1729, 0.5102, 0.0775], ["Ca", 0.2743, 0.8762, 0.829], ["Ca", 0.3523, 0.5076, 0.1446], ["N", 0.0839, 0.7792, 0.1843], ["Ca", 0.8162, 0.2571, 0.851], ["Ca", 0.7952, 0.0079, 0.6413], ["N", 0.503, 0.1716, 0.6385], ["O", 0.4058, 0.2205, 0.8654], ["O", 0.0384, 0.0252, 0.0871], ["O", 0.2854, 0.1602, 0.0715], ["O", 0.1684, 0.1216, 0.4157], ["O", 0.5883, 0.9276, 0.3853], ["Ca", 0.8616, 0.9074, 0.2439], ["Al", 0.4459, 0.7153, 0.2242], ["Ca", 0.1336, 0.1139, 0.9491], ["Ca", 0.2055, 0.3008, 0.4472], ["O", 0.0564, 0.604, 0.3605], ["O", 0.6288, 0.9046, 0.6975], ["N", 0.3054, 0.5624, 0.5473], ["Ca", 0.8287, 0.7259, 0.7165], ["Ca", 0.379, 0.6382, 0.7152], ["Ca", 0.8334, 0.5152, 0.9072], ["Ca", 0.4896, 0.9892, 0.5831], ["O", 0.711, 0.7877, 0.207], ["Ca", 0.084, 0.3257, 0.7505], ["N", 0.3144, 0.2888, 0.6035], ["Ca", 0.4901, 0.7808, 0.9884], ["O", 0.4004, 0.8337, 0.6814], ["Ca", 0.2163, 0.0997, 0.6171], ["Al", 0.096, 0.3859, 0.0344], ["Al", 0.3006, 0.0609, 0.3912], ["O", 0.5052, 0.5843, 0.2218], ["Al", 0.057, 0.7478, 0.3326], ["O", 0.3961, 0.3663, 0.0412], ["O", 0.8474, 0.51, 0.2465], ["O", 0.1896, 0.4753, 0.7268], ["N", 0.7028, 0.1357, 0.9784], ["O", 0.161, 0.0214, 0.777], ["O", 0.3192, 0.9779, 0.5083], ["O", 0.2505, 0.6733, 0.8526], ["Ca", 0.5961, 0.1256, 0.3491], ["O", 0.6951, 0.0084, 0.2039], ["Ca", 0.9342, 0.6212, 0.1154], ["Ca", 0.5916, 0.0026, 0.8737], ["Ca", 0.5877, 0.7468, 0.4387], ["Ca", 0.1154, 0.4637, 0.2582], ["N", 0.1771, 0.3159, 0.9261], ["O", 0.9292, 0.8039, 0.3817], ["Al", 0.6767, 0.1304, 0.1253], ["Ca", 0.669, 0.2526, 0.5948], ["O", 0.2931, 0.0171, 0.2542], ["Al", 0.4228, 0.2737, 0.7281], ["O", 0.4939, 0.8484, 0.1787], ["Al", 0.3098, 0.4395, 0.641], ["O", 0.9404, 0.6771, 0.8695], ["O", 0.5251, 0.6998, 0.8276], ["O", 0.9612, 0.4472, 0.0261], ["Al", 0.6158, 0.8953, 0.2439], ["Ca", 0.4068, 0.0228, 0.0999], ["O", 0.7901, 0.4071, 0.5596], ["Ca", 0.1033, 0.1287, 0.2252], ["O", 0.75, 0.2152, 0.227], ["N", 0.5474, 0.3546, 0.4581], ["Ca", 0.5903, 0.5224, 0.8363], ["O", 0.4148, 0.9368, 0.9361], ["O", 0.2902, 0.4086, 0.2969], ["Ca", 0.5619, 0.2798, 0.9761], ["O", 0.7922, 0.172, 0.6952], ["Ca", 0.6225, 0.5165, 0.5756], ["Ca", 0.1059, 0.5329, 0.5336], ["Ca", 0.4194, 0.5086, 0.4007], ["O", 0.4018, 0.1696, 0.397], ["Ca", 0.6882, 0.5968, 0.2133], ["O", 0.5336, 0.1635, 0.157], ["Ca", 0.3058, 0.7759, 0.5112], ["Al", 0.5411, 0.788, 0.7118], ["O", 0.9387, 0.0602, 0.3163], ["O", 0.5562, 0.6901, 0.6047], ["O", 0.0747, 0.3066, 0.16], ["Ca", 0.3796, 0.254, 0.2162], ["O", 0.6563, 0.862, 0.9759], ["N", 0.9452, 0.6075, 0.6149], ["N", 0.8922, 0.8447, 0.0426], ["O", 0.7573, 0.6403, 0.0407], ["Ca", 0.8746, 0.6223, 0.4268]]}, "structure_after_r2scan": {"lattice_angstrom": [[11.891, -0.309, 0.046], [-0.309, 11.926, 0.259], [0.046, 0.259, 12.338]], "sites_fractional": [["O", 0.1489, 0.7687, 0.4213], ["N", 0.9405, 0.9121, 0.781], ["Ca", 0.9486, 0.2703, 0.5702], ["Ca", 0.3234, 0.4785, 0.8825], ["Al", 0.7619, 0.7794, 0.0145], ["O", 0.6403, 0.5952, 0.4414], ["O", 0.8339, 0.2911, 0.4133], ["Al", 0.3008, 0.276, 0.012], ["Ca", 0.7089, 0.4315, 0.3843], ["Al", 0.8088, 0.1604, 0.3618], ["O", 0.6708, 0.4189, 0.9991], ["Al", 0.9971, 0.8259, 0.8921], ["Ca", 0.234, 0.8161, 0.2606], ["O", 0.406, 0.7239, 0.3438], ["Al", 0.4473, 0.2581, 0.5323], ["O", 0.71, 0.0879, 0.4569], ["Al", 0.8773, 0.489, 0.6654], ["Ca", 0.8115, 0.3243, 0.1006], ["Ca", 0.1593, 0.673, 0.0081], ["Al", 0.0207, 0.8858, 0.093], ["O", 0.9985, 0.1454, 0.8495], ["O", 0.0435, 0.0936, 0.6131], ["O", 0.9503, 0.3747, 0.7191], ["Ca", 0.0507, 0.9904, 0.4633], ["Ca", 0.1232, 0.6178, 0.7269], ["Ca", 0.8469, 0.0114, 0.9624], ["O", 0.0617, 0.3883, 0.4586], ["N", 0.45, 0.4541, 0.7348], ["O", 0.7933, 0.5396, 0.7722], ["O", 0.2947, 0.6874, 0.14], ["O", 0.1256, 0.8708, 0.9784], ["Al", 0.027, 0.0414, 0.752], ["O", 0.0312, 0.5457, 0.0846], ["Ca", 0.2733, 0.8806, 0.8506], ["Ca", 0.309, 0.481, 0.1556], ["N", 0.0379, 0.8233, 0.2241], ["Ca", 0.8365, 0.2546, 0.8322], ["Ca", 0.7959, 0.9902, 0.6234], ["N", 0.4988, 0.187, 0.6663], ["O", 0.3686, 0.2679, 0.8781], ["O", 0.0033, 0.0316, 0.089], ["O", 0.2671, 0.1439, 0.0778], ["O", 0.1868, 0.1191, 0.38], ["O", 0.6431, 0.8871, 0.3229], ["Ca", 0.8494, 0.9286, 0.2791], ["Al", 0.428, 0.7002, 0.2053], ["Ca", 0.1349, 0.0781, 0.9602], ["Ca", 0.2112, 0.3039, 0.4355], ["O", 0.9625, 0.6212, 0.3554], ["O", 0.6238, 0.9501, 0.7029], ["N", 0.294, 0.5833, 0.5648], ["Ca", 0.8638, 0.7262, 0.7263], ["Ca", 0.4072, 0.6536, 0.7097], ["Ca", 0.8884, 0.5485, 0.9328], ["Ca", 0.4912, 0.0108, 0.5909], ["O", 0.7292, 0.7448, 0.1591], ["Ca", 0.0835, 0.3305, 0.8327], ["N", 0.3123, 0.3004, 0.6044], ["Ca", 0.5175, 0.7878, 0.947], ["O", 0.4837, 0.8039, 0.5956], ["Ca", 0.2379, 0.1109, 0.6368], ["Al", 0.0528, 0.4006, 0.0616], ["Al", 0.3101, 0.0459, 0.4015], ["O", 0.4821, 0.5681, 0.1994], ["Al", 0.0173, 0.7631, 0.3601], ["O", 0.4108, 0.3442, 0.0845], ["O", 0.7973, 0.4765, 0.2152], ["O", 0.2048, 0.4556, 0.7524], ["N", 0.714, 0.1609, 0.9772], ["O", 0.1758, 0.024, 0.7871], ["O", 0.299, 0.9706, 0.5288], ["O", 0.2905, 0.6838, 0.8549], ["Ca", 0.5776, 0.0598, 0.3296], ["O", 0.7217, 0.9712, 0.1376], ["Ca", 0.9087, 0.65, 0.1786], ["Ca", 0.5962, 0.0351, 0.8553], ["Ca", 0.5779, 0.76, 0.4402], ["Ca", 0.9561, 0.4177, 0.315], ["N", 0.1929, 0.3814, 0.0035], ["O", 0.9194, 0.8406, 0.4294], ["Al", 0.6791, 0.108, 0.1149], ["Ca", 0.6875, 0.2416, 0.569], ["O", 0.3487, 0.9786, 0.285], ["Al", 0.4193, 0.294, 0.7375], ["O", 0.5044, 0.8162, 0.1369], ["Al", 0.3049, 0.4496, 0.6433], ["O", 0.0219, 0.6863, 0.8601], ["O", 0.5677, 0.7091, 0.7871], ["O", 0.9456, 0.3711, 0.9627], ["Al", 0.6396, 0.8526, 0.1875], ["Ca", 0.3989, 0.0028, 0.1011], ["O", 0.7758, 0.4317, 0.5742], ["Ca", 0.071, 0.1456, 0.221], ["O", 0.7397, 0.1729, 0.2332], ["N", 0.5438, 0.3608, 0.4658], ["Ca", 0.6333, 0.539, 0.8548], ["O", 0.4287, 0.9461, 0.925], ["O", 0.3166, 0.3878, 0.3085], ["Ca", 0.5531, 0.2777, 0.988], ["O", 0.8053, 0.1625, 0.6803], ["Ca", 0.6031, 0.4905, 0.5958], ["Ca", 0.0998, 0.5689, 0.4863], ["Ca", 0.437, 0.5144, 0.3907], ["O", 0.4261, 0.1438, 0.4309], ["Ca", 0.6538, 0.5499, 0.1259], ["O", 0.5341, 0.1267, 0.1505], ["Ca", 0.3153, 0.7712, 0.4973], ["Al", 0.6071, 0.8066, 0.6813], ["O", 0.9315, 0.0841, 0.3475], ["O", 0.7257, 0.7769, 0.6049], ["O", 0.0079, 0.315, 0.1765], ["Ca", 0.4101, 0.2477, 0.2444], ["O", 0.6833, 0.8801, 0.944], ["N", 0.9638, 0.6133, 0.6157], ["N", 0.9099, 0.8158, 0.0158], ["O", 0.7272, 0.6454, 0.9716], ["Ca", 0.8265, 0.668, 0.4868]]}, "run_times": ["r²SCAN and HSE06 on the channel's crystal in our DFT code (4 atoms): 11 s on 16 vCPUs (Intel Xeon).", "melt, quench and vibrations of the glass with PET-MAD, 6 runs (117 atoms): 1,423 to 1,613 s each on 4 vCPUs (AMD EPYC).", "r²SCAN relaxation of the glass in our DFT code, 6 runs (117 atoms): 205 to 832 s each on 16 vCPUs (AMD EPYC, Intel Xeon).", "levels of the glass in our DFT code, once with HSE06 and twice with dielectric-dependent PBE0, 6 runs (117 atoms): 397 to 1,168 s each on 16 vCPUs (Intel Xeon).", "melt and quench of the insulator on the channel with PET-MAD, 10 runs (299 atoms): 683 to 2,043 s each on 16 vCPUs (AMD EPYC).", "r²SCAN relaxation of the stack in our DFT code, 10 runs (389 atoms): 645 to 1,623 s each on 16 vCPUs (AMD EPYC, Intel Xeon)."]}